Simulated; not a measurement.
{"formula": "La3Al2Ge4", "space_group": "C2/m", "property": "relaxed structure and formation energy", "method": {"name": "r²SCAN", "program": "dft", "known_error": "On alloys and other crystals with few anions or none in our tests, it missed measured formation enthalpies by 0.05 eV per atom and volumes by 1.5% on average. Its competing phases and elements may have used any of our builds. Put on one zero, their energies agreed within 0.13 meV per atom in nine of ten, but about one magnetic run in fifty ended in another state."}, "notes": ["A learned potential took the relaxation's first steps, and DFT finished it. No distortion of lower symmetry was looked for, except any that an order of spins or orbitals brings, so the crystal may be unstable against one.", "The hull is built from a list of measured and predicted phases of these elements, in the same method. Most of those were relaxed by a learned potential and then loosely by DFT, which in a few left the potential's cell as it was.", "The states at the Fermi level are averaged over about 0.1 eV.", "A label such as La1 counts that element's sites, in the structure's order.", "The formation energy is relative to double hcp La, fcc Al and diamond Ge."], "structure": {"cell": {"a": 11.778, "b": 4.26, "c": 9.017, "beta": 111.79}, "sites": [["La", "2a", 0, 0, 0], ["La", "4i", 0.3832, 0, 0.3096], ["Al", "4i", 0.317, 0, 0.6691], ["Ge", "4i", 0.1017, 0, 0.4008], ["Ge", "4i", 0.2829, 0, 0.9404]], "relaxed_in": "r²SCAN", "before_relaxation": {"source": "a calculated one from the Alexandria database", "space_group": "C2/m", "cell": {"a": 11.661, "b": 4.325, "c": 8.999, "beta": 111.62}, "sites": [["La", "2a", 0, 0, 0], ["La", "4i", 0.3813, 0, 0.3088], ["Al", "4i", 0.3188, 0, 0.6693], ["Ge", "4i", 0.0992, 0, 0.4018], ["Ge", "4i", 0.2835, 0, 0.9407]]}}, "values": {"formation_energy_eV_per_atom": -0.721, "energy_above_hull_meV_per_atom": 72, "cohesive_energy_eV_per_atom": 4.55, "band_gap_eV": 0.0, "states_at_fermi_level_per_eV_per_atom": 0.45, "unenhanced_sommerfeld_coefficient_mJ_per_K2_per_mol_of_atoms": 1.06, "density_g_per_cm3": 6.02, "volume_Å3_per_atom": 23.34, "magnetic_order": "none", "dimensions_of_bonding": 3, "is_polar": false, "nearest_neighbours_Å": {"Al–Ge": 2.51, "La–Ge": 3.09}, "neighbours": {"La1": "8 Ge (4 at 3.22, 2 at 3.36 and 2 at 3.57 Å) and 4 Al at 3.65 Å", "La2": "7 Ge at 3.09 to 3.32 Å, 4 Al (2 at 3.24, 1 at 3.46 and 1 at 3.60 Å) and 1 La at 3.51 Å [1 more Ge at 3.70 Å]", "Al": "4 Ge (2 at 2.51, 1 at 2.62 and 1 at 2.78 Å), 6 La at 3.24 to 3.65 Å and 2 Al at 3.57 Å", "Ge1": "3 Al (2 at 2.51 and 1 at 2.78 Å) and 5 La (2 at 3.20, 2 at 3.32 and 1 at 3.36 Å) [1 more La at 3.70 Å]", "Ge2": "1 Al at 2.62 Å, 2 Ge at 2.63 Å and 6 La at 3.09 to 3.57 Å"}, "lowest_mixture_of_other_formulas": [{"formula": "LaAlGe", "space_group": "I4_1md", "share_of_atoms": 0.533, "formation_energy_eV_per_atom": -0.803, "structure_is_from": "the Materials Project"}, {"formula": "La3Ge5", "space_group": "Fdd2", "share_of_atoms": 0.356, "formation_energy_eV_per_atom": -0.855, "structure_is_from": "the Materials Project"}, {"formula": "LaAl2Ge2", "space_group": "P-3m1", "share_of_atoms": 0.111, "formation_energy_eV_per_atom": -0.549, "structure_is_from": "the Materials Project"}], "energy_above_that_mixture_meV_per_atom": 72}, "notes_on_the_results": {"notes": ["Another structure of this formula, one from Alexandria in space group C2/m too but with its atoms arranged differently, lies 15 meV per atom below the crystal. That structure has a formation energy of −0.736 eV per atom and 23.8 Å³ per atom, and is listed with 9 atoms in its primitive cell. On its own mesh of k-points, that structure's gap is zero in r²SCAN.", "No lower state came from starting with parallel or opposed spins."]}, "run_times": {"relaxation_and_ground_state": ["The learned potential PET-MAD, first guess at the structure, which DFT may not use (9 atoms): 13 s on 4 vCPUs (Intel Xeon).", "r²SCAN single point, 4 runs (9 atoms): from 10 s (162 k-points, light settings) to 15 s (48 k-points, spin-polarised) on 4 vCPUs (AMD EPYC), summing to 51 s.", "r²SCAN single point, 9 runs: from 10 s (9 atoms, 180 k-points, spin-polarised, light settings) to 18 s (18 atoms, 98 k-points, spin-polarised, light settings) on 16 vCPUs (AMD EPYC), summing to 1.8 min.", "r²SCAN relaxation (9 atoms, 240 k-points, 9 steps): 16 s on 16 vCPUs (AMD EPYC).", "r²SCAN single point with band energies (9 atoms, 240 k-points, bands at 282 k-points): 20 s on 16 vCPUs (AMD EPYC).", "Together these used 42 vCPU-minutes."]}}